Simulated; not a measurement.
{"formula": "Ag2IrF6", "space_group": "P4_2/mnm", "property": "phonon spectrum", "method": {"name": "harmonic phonons by finite displacements in r²SCAN", "program": "Our DFT code for the forces and phonopy 4.13 for the interpolation, with our own scripts for the force constants and sums", "known_error": "In our tests of r²SCAN, 11 of 136 crystals with a measured structure had an imaginary mode, and in 7 crystals whose lowest mode was at 20i to 73i cm⁻¹, VASP's lay within 9 cm⁻¹ of it."}, "notes": ["The force constants are from frozen waves at 8 distinct wavevectors, on a superlattice that is at least 10 Å across.", "Its magnetic state has less symmetry than its space group, as has any distortion that comes with it, which can split modes, and where it makes two kinds of one named point, the softer is listed.", "The LO–TO splitting is from Born charges and ε∞ found by perturbation theory in our DFT code with PBEsol+U, on the crystal as relaxed in PBEsol+U, with a U of 2.5 eV on Ir, so the longitudinal modes and the highest frequency are less sure than the rest.", "The zone's boundary is listed only where a wave doubles the cell.", "The dispersion's lines are in the reciprocal axes of the conventional cell, and run from Γ up to the wave that doubles the primitive cell. A point with * is interpolated, which is least sure for the lowest branches, and can make a real mode imaginary. At ζ = 0 the longitudinal modes have their shift for that direction. The moments make some equivalent directions unlike. Each line is only one of those, and its indices don't say which.", "A negative frequency is an imaginary one.", "The values leave out spin–orbit coupling.", "The remaining notes are on the crystal's structure and ground state.", "The magnetic orders were compared without spin–orbit coupling, which is strong on Ir, and can change which is lowest.", "r²SCAN can choose the wrong magnetic order, or give one to a crystal that really has none."], "caution": "Some of these results are doubtful; see the notes after them.", "values": {"has_imaginary_modes": true, "most_imaginary_frequency_cm-1": -644, "most_imaginary_at": "Γ", "highest_frequency_cm-1": 577, "optical_frequencies_at_gamma_cm-1": [-644, -642, -43, -37, 8, 8, 31, 31, 66, 79, 79, 81, 81, 102, 106, 106, 107, 114, 127, 127, 127, 175, 176, 181, 182, 186, 186, 215, 215, 223, 223, 242, 243, 245, 257, 259, 259, 261, 278, 320, 332, 516, 522, 522, 531, 532, 535, 535, 563, 570, 570], "frequencies_at_zone_boundary_cm-1": {"Z": [-643, -643, -40, -40, 6, 6, 11, 11, 34, 34, 57, 57, 65, 65, 88, 88, 96, 96, 104, 104, 127, 127, 138, 138, 176, 176, 181, 181, 185, 185, 212, 212, 224, 224, 242, 242, 258, 258, 260, 260, 262, 262, 332, 332, 523, 523, 531, 531, 534, 534, 563, 563, 570, 570], "X": [-538, -538, -16, -16, 27, 27, 30, 30, 49, 49, 72, 72, 75, 75, 83, 83, 94, 94, 97, 97, 121, 121, 128, 128, 165, 165, 167, 167, 178, 178, 225, 225, 236, 236, 243, 243, 249, 249, 260, 260, 261, 261, 335, 335, 512, 512, 532, 532, 538, 538, 565, 565, 573, 573], "R": [-532, -532, -16, -16, 11, 11, 46, 46, 57, 57, 66, 66, 69, 69, 84, 84, 96, 96, 96, 96, 114, 114, 132, 132, 165, 165, 168, 168, 178, 178, 225, 225, 236, 236, 241, 241, 247, 247, 263, 263, 266, 266, 333, 333, 511, 511, 530, 530, 539, 539, 566, 566, 574, 574], "M": [-503, -503, -11, -11, 22, 22, 30, 30, 42, 42, 45, 45, 80, 80, 84, 84, 105, 105, 110, 110, 117, 117, 129, 129, 153, 153, 176, 176, 192, 192, 226, 226, 230, 230, 243, 243, 247, 247, 257, 257, 264, 264, 332, 332, 525, 525, 526, 526, 541, 541, 549, 549, 567, 567], "A": [-502, -502, 14, 14, 27, 27, 30, 30, 38, 38, 56, 56, 75, 75, 88, 88, 97, 97, 105, 105, 126, 126, 129, 129, 153, 153, 176, 176, 191, 191, 222, 222, 231, 231, 244, 244, 247, 247, 256, 256, 265, 265, 333, 333, 524, 524, 528, 528, 539, 539, 550, 550, 567, 567]}, "dispersion_cm-1": {"(ζ, 0, 0)": {"ζ = 0": [-644, -642, -43, -37, 0, 0, 0, 7, 8, 31, 32, 66, 79, 81, 81, 84, 102, 106, 106, 107, 114, 127, 127, 131, 175, 176, 181, 182, 186, 186, 215, 215, 223, 225, 242, 243, 245, 257, 259, 260, 261, 278, 320, 331, 516, 522, 530, 531, 532, 535, 560, 563, 570, 570], "ζ = 1/4*": [-594, -593, -33, -28, -15, 27, 28, 29, 32, 46, 50, 61, 74, 76, 78, 82, 101, 102, 105, 111, 122, 123, 125, 130, 171, 171, 176, 176, 179, 180, 221, 222, 225, 225, 240, 243, 254, 256, 257, 259, 259, 271, 326, 334, 513, 520, 520, 533, 538, 552, 555, 561, 570, 574], "ζ = 1/2": [-538, -538, -16, -16, 27, 27, 30, 30, 49, 49, 72, 72, 75, 75, 83, 83, 94, 94, 97, 97, 121, 121, 128, 128, 165, 165, 167, 167, 178, 178, 225, 225, 236, 236, 243, 243, 249, 249, 260, 260, 261, 261, 335, 335, 512, 512, 532, 532, 538, 538, 565, 565, 573, 573]}, "(ζ, ζ, 0)": {"ζ = 0": [-644, -642, -43, -37, 0, 0, 0, 7, 8, 31, 32, 66, 79, 81, 81, 85, 102, 106, 106, 107, 114, 127, 127, 132, 175, 176, 181, 182, 186, 186, 215, 215, 223, 225, 243, 244, 245, 257, 259, 260, 261, 278, 320, 331, 516, 522, 530, 531, 532, 535, 563, 563, 570, 570], "ζ = 1/4*": [-565, -547, -20, -18, -14, 5, 18, 31, 40, 45, 60, 73, 77, 78, 82, 82, 92, 94, 107, 108, 122, 125, 126, 129, 164, 165, 170, 177, 179, 188, 221, 222, 227, 228, 239, 245, 250, 254, 260, 260, 260, 268, 329, 335, 515, 518, 524, 535, 539, 547, 551, 561, 567, 576], "ζ = 1/2": [-503, -503, -11, -11, 22, 22, 30, 30, 42, 42, 45, 45, 80, 80, 84, 84, 105, 105, 110, 110, 117, 117, 129, 129, 153, 153, 176, 176, 192, 192, 226, 226, 230, 230, 243, 243, 247, 247, 257, 257, 264, 264, 332, 332, 525, 525, 526, 526, 541, 541, 549, 549, 567, 567]}, "(0, 0, ζ)": {"ζ = 0": [-644, -642, -43, -37, 0, 0, 0, 7, 8, 31, 31, 66, 79, 79, 81, 81, 102, 106, 106, 107, 114, 127, 127, 143, 175, 176, 181, 182, 186, 186, 215, 215, 223, 223, 242, 243, 245, 259, 259, 259, 261, 278, 320, 340, 522, 522, 531, 532, 535, 535, 554, 563, 570, 570], "ζ = 1/4*": [-643, -642, -42, -38, 1, 5, 9, 10, 30, 32, 33, 68, 70, 70, 90, 90, 91, 97, 105, 105, 127, 127, 127, 142, 175, 176, 181, 182, 186, 186, 213, 213, 223, 223, 242, 243, 249, 260, 260, 260, 261, 272, 324, 338, 522, 522, 531, 532, 535, 535, 557, 563, 570, 570], "ζ = 1/2": [-643, -643, -40, -40, 6, 6, 11, 11, 34, 34, 57, 57, 65, 65, 88, 88, 96, 96, 104, 104, 127, 127, 138, 138, 176, 176, 181, 181, 185, 185, 212, 212, 224, 224, 242, 242, 258, 258, 260, 260, 262, 262, 332, 332, 523, 523, 531, 531, 534, 534, 563, 563, 570, 570]}}, "density_of_states": {"bin_width_cm-1": 40, "percent_of_modes": [8, 11, 12, 7, 10, 8, 14, 0, 4, 0, 0, 0, 3, 10, 5], "percent_imaginary": 7.1}, "mean_frequency_cm-1": null, "zero_point_energy_meV_per_atom": null, "vibrational_entropy_J_per_K_mol_atoms": null, "isochoric_heat_capacity_J_per_K_mol_atoms": null}, "structure": {"cell": {"a": 5.146, "c": 10.644}, "sites": [["Ag", "4e", 0, 0, 0.3366], ["Ir", "2a", 0, 0, 0], ["F", "4f", 0.2659, 0.2659, 0], ["F", "8j", 0.3227, 0.3227, 0.3611]], "relaxed_in": "r²SCAN", "starting_structure": "a calculated one from the Open Quantum Materials Database"}, "ground_state": {"method": "r²SCAN", "program": "our DFT code", "energy_above_hull_meV_per_atom": 0, "magnetic_order": "antiferromagnetic", "kind_of_order_is_decided_in_this_method": false}, "notes_on_the_results": {"notes": ["There are imaginary modes at 8 of the 8 wavevectors that were calculated. The lowest calculated mode is 644i cm⁻¹ at Γ. It has 99% of its kinetic energy on F. F moves furthest. So the crystal, as calculated, would distort at 0 K.", "The optical frequencies at Γ are without the shift of the longitudinal modes, which takes none above the highest.", "The sums over the modes don't count as values, since they need every mode to be real. With every imaginary mode, which is 7.1% of all, taken as a real one of the same size, the sums over the zone give a mean frequency of 236 cm⁻¹, a zero-point energy of 43.9 meV per atom, and at 298 K an entropy of 34.0 and a heat capacity of 21.5 J/(K·mol of atoms). The lowest gap in the spectrum runs from 143 to 153 cm⁻¹.", "In a magnet with a gap, an imaginary mode of over half the spectrum's highest frequency may mean that the electrons' calculated state is itself unstable, or nearly so, to another order of charges or orbitals. Its size may then be far off, and it needn't show that the real crystal distorts.", "The forces are those of its calculated antiferromagnetic order at 0 K.", "The remaining notes are on the crystal's structure and ground state.", "The magnetic order is undecided, since the lowest states are too close to rank with confidence.", "The gap depends on the order: in r²SCAN and on the same k-points, another state, with a net moment of 1.0 μB per formula unit, has a gap that is 0.11 eV narrower.", "The ground state's band edges weren't searched for again with spin–orbit coupling, so its gap with that may be too wide.", "Without a U, the gap in r²SCAN of a compound with moments on an open d shell can be several times too narrow."]}, "run_times": {"this_property": ["Our DFT code, r²SCAN single point, 132 runs (spin-polarised): from 72 s (36 atoms, 96 k-points) to 12 min (72 atoms, 48 k-points) on 16 vCPUs, summing to 12 h.", "Our DFT code, PBEsol+U single point, 2 runs (36 atoms, 24 k-points, spin-polarised): 82 s to 1.9 min each on 4 vCPUs (Intel Xeon).", "Our DFT code, PBEsol+U single point, 2 runs (36 atoms, spin-polarised): 56 s (72 k-points) and 63 s (96 k-points) on 16 vCPUs (Intel Xeon).", "Our DFT code, PBEsol+U search for the lowest filling of the orbitals (36 atoms, 4 k-points, spin-polarised, light settings): 5.9 min on 4 vCPUs (Intel Xeon).", "Our DFT code, PBEsol+U relaxation (36 atoms, 32 k-points, spin-polarised, 10 steps): 1.8 min on 16 vCPUs (Intel Xeon).", "Our DFT code, PBEsol+U single point with band energies, 2 runs (36 atoms, 72 k-points, spin-polarised): 52 s (bands at 15 k-points) and 2.8 min (bands at 69 k-points) on 16 vCPUs (Intel Xeon).", "Our DFT code, PBEsol+U DFPT permittivity and Born charges with their ground state (36 atoms, 72 k-points, further k-points of its own for the field's response, spin-polarised): 8.1 min on 16 vCPUs (Intel Xeon).", "phonopy, phonon spectrum and thermal properties from given force constants (18 atoms): 4 s on 4 vCPUs (AMD EPYC).", "phonopy, phonon density of states from given force constants (18 atoms): 2 s on 4 vCPUs (AMD EPYC).", "phonopy, phonon dispersion from given force constants (18 atoms): 1 s on 4 vCPUs (AMD EPYC).", "Together these used 204 vCPU-hours."]}}